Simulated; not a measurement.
{"formula": "PdAuIn2", "space_group": "P-3m1", "property": "surface energy and work function", "of": {"face": "(1 0 -1 1)", "terminations": ["In, with Au at 0.20 Å beneath it as cut", "Pd, with In at 1.32 Å beneath it as cut"]}, "method": {"name": "r²SCAN on a slab", "program": "dft", "known_error": "In our r²SCAN tests, work functions were 0.2 eV too low on average and up to 0.7 (37 faces of 16 crystals), and five elements' mean surface energies within 21% of measurement; compounds' are untested."}, "notes": ["The surface stress is rough: in our test on one face of a metal, it went from 0.8 to 1.9 N/m with the mesh and the thickness.", "The cut breaks 10.7 Pd–In (2.76 Å), 7.2 Au–In (2.85 Å) and 3.6 Pd–Au (2.74 Å) bonds per nm², for the two new faces together.", "The slab's two sides differ, so its energy and stress are their means, and any pair of numbers is in the order of the terminations.", "The slab is bare and stoichiometric. A learned potential (PET-OMat) chose its cut and starting positions, from which r²SCAN relaxed it, with its middle held. A reconstruction may have been missed, and no other thickness was tried.", "The values leave out spin–orbit coupling."], "values": {"mean_surface_energy_J_per_m2": 0.93, "work_function_eV": [4.06, 4.2], "mean_tensile_surface_stress_averaged_over_directions_N_per_m": 0.4, "outer_atoms_move_out_from_slab_middle_A": [{"In": -0.14}, {"Pd": -0.21}]}, "structure": {"cell": {"a": 4.233, "c": 5.484}, "sites": [["Pd", "1a", 0, 0, 0], ["Au", "1b", 0, 0, 0.5], ["In", "2d", "1/3", "2/3", 0.2332]], "relaxed_in": "r²SCAN", "starting_structure": "a calculated one, made by putting other elements into a structure from the Materials Project or the Crystallography Open Database and relaxing it with the learned potential PET-OMat", "slab": {"atoms": 20, "thickness_A": 15.2, "surface_cell": {"a": 4.23, "b": 6.93, "gamma": 72.2}}}, "ground_state": {"method": "r²SCAN", "program": "dft", "energy_above_hull_meV_per_atom": 14, "magnetic_order": "none"}, "notes_on_the_results": {"notes": ["Another cut of this face gives 0.92 J/m²."]}, "run_times": {"this_property": ["The learned potential PET-OMat, first guess at the structure, which DFT may not use (4 atoms): 10 s on 4 vCPUs (Intel Xeon).", "The learned potential PET-OMat, screening and relaxations of candidate slabs, 3 runs (at most 112 atoms): from 27 s (1 face) to 1.9 min (12 faces) on 16 vCPUs, summing to 2.8 min.", "r²SCAN relaxation in a fixed cell, 5 runs (cell with vacuum): from 14 s (12 atoms, 81 k-points, 4 steps) to 3.6 min (40 atoms, 30 k-points, 5 steps) on 16 vCPUs, summing to 5.3 min.", "r²SCAN single point, 6 runs: from 33 s (24 atoms, 104 k-points, cell with vacuum) to 2.7 min (40 atoms, 56 k-points, cell with vacuum) on 16 vCPUs, summing to 7.3 min.", "r²SCAN single point, 4 runs: from 26 s (4 atoms, 2,028 k-points) to 1.8 min (4 atoms, 2,340 k-points) on 4 vCPUs (Intel Xeon), summing to 4.8 min.", "Together these used 4.4 vCPU-hours.", "These runs were for 5 cuts of its faces together."]}}